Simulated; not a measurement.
{"material": "amorphous Ta₂O₅ on InGaAs₂", "family": "amorphous insulators on silicon, germanium and other cubic channels", "design": {"channel": "InGaAs2", "host": "Ta", "guest": null, "share": 0.2, "nitrogen": 0}, "what": "one periodic stack of amorphous Ta₂O₅ and InGaAs₂(001), with two interfaces", "formula": "Ga24In24Ta38As40O107", "method": "A stack is periodic, with two abrupt interfaces on InGaAs₂(001), and has no native oxide, interlayer, hydrogen or fixed charge. Both of the channel's faces end in Ga and In. The insulator has just enough extra anions to take the electrons of the faces' cut bonds. The channel is an unstrained, ordered cell of eight atoms, and not a random alloy. The insulator was melted and quenched between the faces by the learned potential PET-MAD, with every mass set to 25 u, under restraints that keep the channel whole, its back bonds free of anions, the anions apart and the film unpolarised. Then r²SCAN relaxed it for up to about eight steps at one k-point, with the channel's inner planes held, and lined up the two sides by the potentials at their atoms. The insulator's edges are medians over 6 cells of the glass alone, which PET-MAD quenched and r²SCAN relaxed. They are from PBE0 with 1/ε∞ of exact exchange, in one snapshot of PET-MAD's zero-point and 300 K vibrations. The channel's edges are HSE06's at r²SCAN's lattice, with the valence edge raised as spin–orbit coupling raises r²SCAN's. The code is our DFT code, but for the channel's lattice and spin–orbit shift and the glass's ε∞, which are VASP's.", "check_against_measurements": {"summary": "This method failed its check, against internal photoemission from one group on 12 channels and photoemission from seven groups on silicon. Between channels, a change in the insulator's conduction edge over the channel's valence edge was 0.68 eV off (root mean square), where 0.5 was allowed and predicting no change gives 0.70. A change of insulator was 0.69 eV off for electrons, against 0.64, and 0.87 for holes, against 0.92. Without silica, both were about twice as far off as predicting no change. Against internal photoemission, the conduction edges of insulators other than silica lay 0.5 eV too low on silicon, on average, and 0.5 eV too high on germanium. Barriers for holes were 0.7 eV too high on average, and Al₂O₃'s and HfO₂'s on silicon 0.9 to 2.3 eV too high. Nine of the alloy channels weren't compared, SiGe among them. The channel's gap, which the barrier for electrons subtracts, is unchecked, as are the density, the permittivity and the bonds.", "properties": {}}, "caveats": ["The potential feels no long-range field, and it sets where the ions near the interface end up, and so the interface's dipole. Melting eight pairs again in r²SCAN moved their mean barriers by up to 0.7 eV, and the standard errors leave that out.", "A stack has a gap if r²SCAN gives it over 0.3 eV at its one k-point. The others are averaged in, and the mean is unsound if they are the majority.", "By our own rule, a cell is partly crystallised if its cations' strongest Bragg peak is over half a perfect crystal's. Glassy ones have 0.15 to 0.4 of it, and some lie between.", "The hybrid's gaps of these glasses can miss those of real films by about 2 eV either way. Silica's is 9.9 eV against a measured 8.9 (Afanas'ev and Stesmans, 2000)."], "this_stack": {"electron_barrier_ev": 2.154, "hole_barrier_ev": 3.004, "r2scan_gap_at_one_k_point_ev": 1.413}, "mean_of_all_stacks": {"electron_barrier_ev": 2.095, "hole_barrier_ev": 3.063, "percent_with_a_gap": 100.0}, "partly_crystallised": false, "strongest_bragg_peak_of_the_cations": 0.26, "mean_atom_of_the_channel_faces": {"bonds_to_insulator_anions": 2.125, "bonds_to_insulator_cations": 0.125, "bonds_along_the_face": 0.0, "share_with_under_four_bonds": 0.0}, "largest_force_left_ev_angstrom": 0.24, "quench_ps": 14.1, "structure_from_learned_potential": {"lattice_angstrom": [[11.782, 0.0, 0.0], [0.0, 11.782, 0.0], [0.0, 0.0, 32.674]], "sites_fractional": [["Ga", 0.0114, 0.0256, 0.4358], ["In", 0.2282, 0.2291, 0.4443], ["Ga", 0.0283, 0.5001, 0.4485], ["In", 0.2783, 0.7775, 0.4486], ["Ga", 0.5081, 0.9987, 0.4482], ["In", 0.693, 0.2291, 0.4537], ["Ga", 0.518, 0.5218, 0.4505], ["In", 0.7341, 0.725, 0.4589], ["As", 0.1155, 0.369, 0.4001], ["As", 0.391, 0.1273, 0.405], ["As", 0.1189, 0.8728, 0.4034], ["As", 0.3932, 0.6353, 0.4033], ["As", 0.6081, 0.3776, 0.4043], ["As", 0.8693, 0.1405, 0.4035], ["As", 0.6252, 0.868, 0.4079], ["As", 0.8923, 0.6264, 0.4117], ["Ga", 0.9935, 0.2484, 0.3579], ["In", 0.2541, 0.0021, 0.3598], ["Ga", 0.9991, 0.746, 0.3612], ["In", 0.2552, 0.5052, 0.3608], ["Ga", 0.4998, 0.2528, 0.3591], ["In", 0.7506, 0.9986, 0.3607], ["Ga", 0.5057, 0.7557, 0.3595], ["In", 0.7561, 0.502, 0.3633], ["As", 0.1151, 0.125, 0.3155], ["As", 0.385, 0.375, 0.3155], ["As", 0.1151, 0.625, 0.3155], ["As", 0.385, 0.875, 0.3155], ["As", 0.6151, 0.125, 0.3155], ["As", 0.885, 0.375, 0.3155], ["As", 0.6151, 0.625, 0.3155], ["As", 0.885, 0.875, 0.3155], ["Ga", 0.0, 0.0, 0.2704], ["In", 0.25, 0.25, 0.2704], ["Ga", 0.0, 0.5, 0.2704], ["In", 0.25, 0.75, 0.2704], ["Ga", 0.5, 0.0, 0.2704], ["In", 0.75, 0.25, 0.2704], ["Ga", 0.5, 0.5, 0.2704], ["In", 0.75, 0.75, 0.2704], ["As", 0.1151, 0.375, 0.2254], ["As", 0.385, 0.125, 0.2254], ["As", 0.1151, 0.875, 0.2254], ["As", 0.385, 0.625, 0.2254], ["As", 0.6151, 0.375, 0.2254], ["As", 0.885, 0.125, 0.2254], ["As", 0.6151, 0.875, 0.2254], ["As", 0.885, 0.625, 0.2254], ["Ga", 0.0, 0.25, 0.1803], ["In", 0.25, 0.0, 0.1803], ["Ga", 0.0, 0.75, 0.1803], ["In", 0.25, 0.5, 0.1803], ["Ga", 0.5, 0.25, 0.1803], ["In", 0.75, 0.0, 0.1803], ["Ga", 0.5, 0.75, 0.1803], ["In", 0.75, 0.5, 0.1803], ["As", 0.1151, 0.125, 0.1352], ["As", 0.385, 0.375, 0.1352], ["As", 0.1151, 0.625, 0.1352], ["As", 0.385, 0.875, 0.1352], ["As", 0.6151, 0.125, 0.1352], ["As", 0.885, 0.375, 0.1352], ["As", 0.6151, 0.625, 0.1352], ["As", 0.885, 0.875, 0.1352], ["Ga", 0.9959, 0.9995, 0.0862], ["In", 0.2422, 0.2536, 0.0902], ["Ga", 0.9976, 0.5062, 0.0874], ["In", 0.2351, 0.7597, 0.0906], ["Ga", 0.493, 0.0056, 0.0934], ["In", 0.7479, 0.2577, 0.0906], ["Ga", 0.5032, 0.4996, 0.0945], ["In", 0.7537, 0.7518, 0.0884], ["As", 0.1283, 0.3935, 0.0439], ["As", 0.3742, 0.1188, 0.047], ["As", 0.1134, 0.8706, 0.0361], ["As", 0.3776, 0.6217, 0.056], ["As", 0.6328, 0.4078, 0.0481], ["As", 0.8761, 0.1339, 0.0422], ["As", 0.6143, 0.8932, 0.0496], ["As", 0.8881, 0.6365, 0.0368], ["Ga", 0.9936, 0.2783, 0.006], ["In", 0.2808, 0.961, 0.9935], ["Ga", 0.0288, 0.729, 0.9824], ["In", 0.313, 0.4801, 0.9992], ["Ga", 0.5018, 0.2702, 0.0221], ["In", 0.6925, 0.063, 0.0024], ["Ga", 0.4831, 0.7613, 0.0175], ["In", 0.7041, 0.5989, 0.9914], ["O", 0.3137, 0.9527, 0.6446], ["O", 0.3079, 0.7103, 0.508], ["O", 0.3793, 0.322, 0.6433], ["O", 0.7361, 0.6475, 0.8013], ["O", 0.0329, 0.5034, 0.8915], ["O", 0.5544, 0.7929, 0.9124], ["O", 0.9772, 0.0443, 0.8631], ["Ta", 0.3848, 0.1214, 0.774], ["O", 0.5725, 0.1535, 0.9003], ["Ta", 0.8681, 0.8204, 0.56], ["O", 0.9493, 0.9795, 0.4856], ["O", 0.5629, 0.8681, 0.6371], ["O", 0.3353, 0.4667, 0.726], ["O", 0.7889, 0.7994, 0.5119], ["Ta", 0.4332, 0.7054, 0.9298], ["Ta", 0.1694, 0.7662, 0.7686], ["Ta", 0.8228, 0.3802, 0.9255], ["O", 0.7766, 0.5365, 0.7215], ["O", 0.6625, 0.969, 0.953], ["O", 0.3734, 0.8948, 0.5719], ["Ta", 0.9368, 0.0657, 0.6615], ["O", 0.2248, 0.5378, 0.866], ["O", 0.4322, 0.2693, 0.5633], ["O", 0.8764, 0.9214, 0.6682], ["O", 0.5027, 0.1341, 0.8157], ["O", 0.9855, 0.4255, 0.4959], ["O", 0.7579, 0.7421, 0.9593], ["O", 0.8989, 0.2801, 0.8902], ["Ta", 0.8893, 0.8636, 0.7858], ["O", 0.6259, 0.2524, 0.6553], ["O", 0.5712, 0.5621, 0.751], ["O", 0.4545, 0.4352, 0.8028], ["Ta", 0.508, 0.2765, 0.9316], ["O", 0.8366, 0.3577, 0.6605], ["Ta", 0.1375, 0.2964, 0.7759], ["O", 0.7647, 0.8344, 0.6051], ["O", 0.9044, 0.3337, 0.7521], ["O", 0.5378, 0.6535, 0.9794], ["Ta", 0.5265, 0.3914, 0.6394], ["Ta", 0.1734, 0.495, 0.7144], ["O", 0.3068, 0.0172, 0.803], ["O", 0.5304, 0.6546, 0.8326], ["O", 0.6733, 0.3477, 0.9337], ["O", 0.4811, 0.8913, 0.8293], ["O", 0.2076, 0.4985, 0.656], ["O", 0.2032, 0.3773, 0.9407], ["O", 0.3888, 0.1091, 0.5156], ["O", 0.3608, 0.2126, 0.9311], ["O", 0.7468, 0.8803, 0.8092], ["Ta", 0.0563, 0.0246, 0.5237], ["Ta", 0.1976, 0.1912, 0.9314], ["O", 0.8582, 0.9165, 0.9104], ["O", 0.0543, 0.8715, 0.7746], ["O", 0.891, 0.367, 0.9758], ["Ta", 0.5271, 0.044, 0.8629], ["O", 0.5492, 0.4548, 0.6888], ["O", 0.2107, 0.3044, 0.5899], ["O", 0.4352, 0.5054, 0.611], ["O", 0.8686, 0.3541, 0.577], ["O", 0.9434, 0.8037, 0.8414], ["Ta", 0.9296, 0.3081, 0.5272], ["O", 0.6753, 0.4722, 0.849], ["Ta", 0.7172, 0.8699, 0.6589], ["O", 0.1577, 0.9086, 0.8646], ["O", 0.6944, 0.7426, 0.6896], ["O", 0.6278, 0.5995, 0.4743], ["Ta", 0.2904, 0.4351, 0.6139], ["O", 0.812, 0.5334, 0.91], ["O", 0.9498, 0.7, 0.5676], ["Ta", 0.1673, 0.521, 0.9234], ["Ta", 0.9849, 0.196, 0.8492], ["Ta", 0.7538, 0.2867, 0.6126], ["Ta", 0.5515, 0.1812, 0.5339], ["O", 0.495, 0.2689, 0.7345], ["O", 0.8732, 0.0116, 0.7635], ["O", 0.5959, 0.7858, 0.7671], ["Ta", 0.4773, 0.4295, 0.7443], ["O", 0.8549, 0.1466, 0.6232], ["O", 0.1715, 0.9049, 0.5125], ["O", 0.841, 0.1982, 0.8184], ["O", 0.4424, 0.368, 0.9802], ["O", 0.1836, 0.6487, 0.7283], ["O", 0.0251, 0.1838, 0.5374], ["Ta", 0.3181, 0.9598, 0.5257], ["O", 0.4828, 0.3662, 0.8852], ["O", 0.089, 0.5909, 0.9678], ["O", 0.1247, 0.0996, 0.4677], ["O", 0.0399, 0.7989, 0.9314], ["O", 0.7124, 0.1842, 0.7378], ["O", 0.5788, 0.1884, 0.982], ["O", 0.1324, 0.1954, 0.88], ["Ta", 0.9995, 0.8868, 0.8849], ["Ta", 0.283, 0.2264, 0.5473], ["Ta", 0.5832, 0.1361, 0.7016], ["O", 0.5991, 0.0854, 0.4834], ["O", 0.0953, 0.0435, 0.6574], ["O", 0.8462, 0.7583, 0.7479], ["Ta", 0.8816, 0.4307, 0.7077], ["O", 0.1061, 0.6624, 0.8073], ["O", 0.0644, 0.349, 0.829], ["O", 0.147, 0.4656, 0.7771], ["O", 0.2416, 0.3066, 0.5021], ["O", 0.6557, 0.4139, 0.6048], ["O", 0.2853, 0.2524, 0.7863], ["O", 0.2126, 0.0768, 0.5539], ["Ta", 0.5183, 0.501, 0.8516], ["O", 0.482, 0.0895, 0.6574], ["O", 0.2473, 0.5129, 0.5631], ["O", 0.3854, 0.8207, 0.977], ["O", 0.3052, 0.5947, 0.9475], ["O", 0.1378, 0.327, 0.7197], ["O", 0.0397, 0.1706, 0.7887], ["O", 0.5813, 0.3, 0.4999], ["O", 0.4849, 0.5743, 0.9024], ["O", 0.3828, 0.0086, 0.8829], ["O", 0.2158, 0.0383, 0.9431], ["O", 0.6491, 0.9426, 0.8693], ["Ta", 0.7131, 0.8514, 0.9216], ["O", 0.3373, 0.7723, 0.8887], ["Ta", 0.2255, 0.995, 0.688], ["O", 0.9341, 0.1533, 0.7067], ["Ta", 0.2756, 0.5585, 0.5088], ["O", 0.5334, 0.0463, 0.5746], ["O", 0.0786, 0.2039, 0.9687], ["O", 0.497, 0.0497, 0.7389], ["Ta", 0.4635, 0.9748, 0.6177], ["O", 0.6812, 0.014, 0.684], ["O", 0.2936, 0.7948, 0.8011], ["O", 0.1588, 0.5644, 0.4701], ["Ta", 0.7876, 0.5901, 0.8526], ["Ta", 0.6895, 0.6707, 0.7449], ["O", 0.8199, 0.2473, 0.4966], ["Ta", 0.3087, 0.8901, 0.85], ["O", 0.7296, 0.7322, 0.8715], ["Ta", 0.0881, 0.5193, 0.8344], ["O", 0.9741, 0.9496, 0.5655], ["O", 0.6794, 0.2071, 0.5692], ["O", 0.9228, 0.5455, 0.8286], ["O", 0.2837, 0.104, 0.7222], ["Ta", 0.8546, 0.1708, 0.7618], ["O", 0.0136, 0.513, 0.6999], ["O", 0.4002, 0.4878, 0.4863], ["Ta", 0.6123, 0.7985, 0.8263], ["O", 0.2108, 0.8678, 0.7185], ["O", 0.3919, 0.9128, 0.4753]]}, "structure_after_r2scan": {"lattice_angstrom": [[11.782, 0.0, 0.0], [0.0, 11.782, 0.0], [0.0, 0.0, 32.674]], "sites_fractional": [["Ga", 0.0034, 0.0061, 0.4445], ["In", 0.2217, 0.2229, 0.4482], ["Ga", 0.0172, 0.4885, 0.4488], ["In", 0.28, 0.7776, 0.4545], ["Ga", 0.5065, 0.9967, 0.4472], ["In", 0.7062, 0.2191, 0.4562], ["Ga", 0.5134, 0.5177, 0.4467], ["In", 0.7227, 0.72, 0.4571], ["As", 0.1135, 0.3626, 0.4009], ["As", 0.3847, 0.1256, 0.4063], ["As", 0.1174, 0.8658, 0.408], ["As", 0.3878, 0.6383, 0.4033], ["As", 0.612, 0.3679, 0.406], ["As", 0.8726, 0.1289, 0.407], ["As", 0.6205, 0.8656, 0.4065], ["As", 0.8882, 0.6236, 0.4123], ["Ga", 0.9921, 0.2438, 0.3588], ["In", 0.2487, 0.9972, 0.3612], ["Ga", 0.9972, 0.7435, 0.362], ["In", 0.2527, 0.5026, 0.3615], ["Ga", 0.4989, 0.2506, 0.3597], ["In", 0.749, 0.9968, 0.3607], ["Ga", 0.502, 0.7535, 0.3587], ["In", 0.7532, 0.4987, 0.3635], ["As", 0.1151, 0.125, 0.3155], ["As", 0.385, 0.375, 0.3155], ["As", 0.1151, 0.625, 0.3155], ["As", 0.385, 0.875, 0.3155], ["As", 0.6151, 0.125, 0.3155], ["As", 0.885, 0.375, 0.3155], ["As", 0.6151, 0.625, 0.3155], ["As", 0.885, 0.875, 0.3155], ["Ga", 0.0, 0.0, 0.2704], ["In", 0.25, 0.25, 0.2704], ["Ga", 0.0, 0.5, 0.2704], ["In", 0.25, 0.75, 0.2704], ["Ga", 0.5, 0.0, 0.2704], ["In", 0.75, 0.25, 0.2704], ["Ga", 0.5, 0.5, 0.2704], ["In", 0.75, 0.75, 0.2704], ["As", 0.1151, 0.375, 0.2254], ["As", 0.385, 0.125, 0.2254], ["As", 0.1151, 0.875, 0.2254], ["As", 0.385, 0.625, 0.2254], ["As", 0.6151, 0.375, 0.2254], ["As", 0.885, 0.125, 0.2254], ["As", 0.6151, 0.875, 0.2254], ["As", 0.885, 0.625, 0.2254], ["Ga", 0.0, 0.25, 0.1803], ["In", 0.25, 0.0, 0.1803], ["Ga", 0.0, 0.75, 0.1803], ["In", 0.25, 0.5, 0.1803], ["Ga", 0.5, 0.25, 0.1803], ["In", 0.75, 0.0, 0.1803], ["Ga", 0.5, 0.75, 0.1803], ["In", 0.75, 0.5, 0.1803], ["As", 0.1151, 0.125, 0.1352], ["As", 0.385, 0.375, 0.1352], ["As", 0.1151, 0.625, 0.1352], ["As", 0.385, 0.875, 0.1352], ["As", 0.6151, 0.125, 0.1352], ["As", 0.885, 0.375, 0.1352], ["As", 0.6151, 0.625, 0.1352], ["As", 0.885, 0.875, 0.1352], ["Ga", 0.9972, 0.9987, 0.0865], ["In", 0.2437, 0.2531, 0.0892], ["Ga", 0.0, 0.5041, 0.0868], ["In", 0.2351, 0.7589, 0.0902], ["Ga", 0.4954, 0.0034, 0.092], ["In", 0.7523, 0.2548, 0.0901], ["Ga", 0.5038, 0.4984, 0.0941], ["In", 0.7541, 0.7514, 0.0874], ["As", 0.1349, 0.3974, 0.0425], ["As", 0.378, 0.1189, 0.0451], ["As", 0.108, 0.8668, 0.036], ["As", 0.3733, 0.6145, 0.0555], ["As", 0.6358, 0.4067, 0.0476], ["As", 0.8841, 0.1337, 0.0414], ["As", 0.613, 0.8888, 0.0466], ["As", 0.8832, 0.6283, 0.0356], ["Ga", 0.0116, 0.2714, 0.0043], ["In", 0.2782, 0.958, 0.9956], ["Ga", 0.0204, 0.7178, 0.982], ["In", 0.3266, 0.477, 0.9945], ["Ga", 0.509, 0.2676, 0.0194], ["In", 0.7018, 0.061, 0.0022], ["Ga", 0.4797, 0.7516, 0.0167], ["In", 0.6961, 0.589, 0.9893], ["O", 0.3543, 0.8964, 0.6536], ["O", 0.3106, 0.6798, 0.5059], ["O", 0.3976, 0.3013, 0.6442], ["O", 0.7742, 0.6646, 0.7964], ["O", 0.0299, 0.4445, 0.8916], ["O", 0.545, 0.8048, 0.9215], ["O", 0.9847, 0.0174, 0.8618], ["Ta", 0.3955, 0.1207, 0.7683], ["O", 0.5797, 0.1491, 0.8963], ["Ta", 0.8882, 0.8334, 0.5432], ["O", 0.9635, 0.9485, 0.4988], ["O", 0.598, 0.8362, 0.6213], ["O", 0.3433, 0.4717, 0.7272], ["O", 0.7691, 0.8141, 0.5072], ["Ta", 0.421, 0.7097, 0.9288], ["Ta", 0.1677, 0.7431, 0.769], ["Ta", 0.8548, 0.3753, 0.9179], ["O", 0.7981, 0.5072, 0.7271], ["O", 0.6907, 0.9761, 0.95], ["O", 0.3685, 0.8551, 0.5734], ["Ta", 0.9655, 0.0268, 0.6487], ["O", 0.2085, 0.5267, 0.8667], ["O", 0.4284, 0.2725, 0.5618], ["O", 0.8996, 0.8893, 0.66], ["O", 0.5097, 0.1225, 0.8114], ["O", 0.9596, 0.3983, 0.4907], ["O", 0.7505, 0.7332, 0.9577], ["O", 0.8995, 0.2518, 0.8836], ["Ta", 0.8845, 0.8146, 0.7837], ["O", 0.6368, 0.2238, 0.658], ["O", 0.5934, 0.5476, 0.7554], ["O", 0.4477, 0.4475, 0.807], ["Ta", 0.5272, 0.2747, 0.9289], ["O", 0.8406, 0.3316, 0.6592], ["Ta", 0.1319, 0.2701, 0.7682], ["O", 0.8089, 0.8007, 0.5955], ["O", 0.943, 0.2923, 0.7443], ["O", 0.5275, 0.6399, 0.979], ["Ta", 0.5411, 0.3724, 0.6453], ["Ta", 0.1822, 0.4781, 0.7119], ["O", 0.316, 0.0095, 0.7978], ["O", 0.5397, 0.661, 0.8266], ["O", 0.7045, 0.3451, 0.9288], ["O", 0.4865, 0.8883, 0.8225], ["O", 0.2254, 0.4915, 0.6547], ["O", 0.2146, 0.3681, 0.9437], ["O", 0.3798, 0.122, 0.5104], ["O", 0.3763, 0.216, 0.9256], ["O", 0.759, 0.883, 0.8082], ["Ta", 0.083, 0.0194, 0.5316], ["Ta", 0.2135, 0.1825, 0.9301], ["O", 0.8589, 0.8893, 0.9045], ["O", 0.0466, 0.8373, 0.7822], ["O", 0.9197, 0.3529, 0.9679], ["Ta", 0.5294, 0.0388, 0.8598], ["O", 0.5663, 0.4259, 0.6963], ["O", 0.2199, 0.2928, 0.5958], ["O", 0.4565, 0.4933, 0.6197], ["O", 0.8644, 0.3251, 0.5741], ["O", 0.9344, 0.7495, 0.8455], ["Ta", 0.9361, 0.28, 0.5262], ["O", 0.691, 0.495, 0.8451], ["Ta", 0.7471, 0.8223, 0.648], ["O", 0.1582, 0.8848, 0.8582], ["O", 0.709, 0.6969, 0.6797], ["O", 0.6185, 0.595, 0.474], ["Ta", 0.3112, 0.4222, 0.6149], ["O", 0.8341, 0.5381, 0.9063], ["O", 0.975, 0.7172, 0.5361], ["Ta", 0.1583, 0.5027, 0.923], ["Ta", 0.9901, 0.168, 0.8459], ["Ta", 0.7593, 0.2561, 0.6118], ["Ta", 0.5454, 0.1794, 0.5328], ["O", 0.4776, 0.2695, 0.7493], ["O", 0.8877, 0.9664, 0.7577], ["O", 0.6177, 0.7754, 0.7593], ["Ta", 0.4791, 0.4266, 0.7498], ["O", 0.8584, 0.12, 0.6216], ["O", 0.1973, 0.9094, 0.5141], ["O", 0.8554, 0.1608, 0.8096], ["O", 0.4582, 0.3671, 0.9765], ["O", 0.1756, 0.6329, 0.7261], ["O", 0.0557, 0.1821, 0.5441], ["Ta", 0.3483, 0.9597, 0.5311], ["O", 0.5139, 0.3746, 0.8849], ["O", 0.0742, 0.5802, 0.9632], ["O", 0.1095, 0.0963, 0.4738], ["O", 0.046, 0.7916, 0.9316], ["O", 0.7424, 0.1448, 0.7282], ["O", 0.5922, 0.1891, 0.9797], ["O", 0.1328, 0.1804, 0.8812], ["Ta", 0.0, 0.859, 0.8825], ["Ta", 0.2781, 0.2241, 0.5488], ["Ta", 0.6202, 0.0869, 0.693], ["O", 0.5936, 0.0846, 0.4833], ["O", 0.129, 0.0108, 0.6491], ["O", 0.857, 0.7432, 0.7346], ["Ta", 0.8944, 0.4011, 0.7058], ["O", 0.1142, 0.6308, 0.8053], ["O", 0.0656, 0.3165, 0.8233], ["O", 0.14, 0.4408, 0.7727], ["O", 0.2294, 0.3124, 0.5053], ["O", 0.6635, 0.3864, 0.6074], ["O", 0.2771, 0.2314, 0.7837], ["O", 0.2337, 0.0662, 0.5616], ["Ta", 0.5324, 0.5117, 0.8511], ["O", 0.5154, 0.0489, 0.6472], ["O", 0.2754, 0.4933, 0.5637], ["O", 0.3726, 0.8095, 0.9785], ["O", 0.2974, 0.5887, 0.944], ["O", 0.1642, 0.3101, 0.7133], ["O", 0.0529, 0.1326, 0.7838], ["O", 0.6047, 0.2967, 0.5049], ["O", 0.4861, 0.5868, 0.8988], ["O", 0.3834, 0.005, 0.8772], ["O", 0.2399, 0.0313, 0.941], ["O", 0.6459, 0.9316, 0.8677], ["Ta", 0.7069, 0.8456, 0.9207], ["O", 0.3431, 0.7747, 0.8845], ["Ta", 0.2442, 0.9648, 0.6861], ["O", 0.9635, 0.0993, 0.6979], ["Ta", 0.2756, 0.5292, 0.5067], ["O", 0.4869, 0.0224, 0.5646], ["O", 0.1068, 0.1872, 0.9725], ["O", 0.5156, 0.0505, 0.7324], ["Ta", 0.4737, 0.9282, 0.6139], ["O", 0.6998, 0.9556, 0.6788], ["O", 0.2979, 0.7788, 0.7976], ["O", 0.1448, 0.5397, 0.4753], ["Ta", 0.8097, 0.6044, 0.8538], ["Ta", 0.7068, 0.6524, 0.7396], ["O", 0.8335, 0.1906, 0.5017], ["Ta", 0.3094, 0.8886, 0.8428], ["O", 0.7133, 0.7289, 0.8698], ["Ta", 0.0849, 0.4855, 0.8312], ["O", 0.9956, 0.9592, 0.5753], ["O", 0.6637, 0.1735, 0.5735], ["O", 0.9295, 0.5202, 0.8272], ["O", 0.3006, 0.082, 0.7172], ["Ta", 0.8847, 0.1211, 0.7546], ["O", 0.0223, 0.4831, 0.6936], ["O", 0.3942, 0.4632, 0.4786], ["Ta", 0.619, 0.7999, 0.8198], ["O", 0.1967, 0.8564, 0.7211], ["O", 0.4061, 0.9043, 0.4795]]}, "definitions": "The barrier for holes is the channel's valence edge less the insulator's, and that for electrons is the insulator's conduction edge less the channel's. By our own rule, the glass's valence edge passes over one filled level for every 20 anions, which in oxides usually puts it 0.2 to 0.7 eV under the highest, and with nitrogen can put it further. Its conduction edge passes over up to as many empty levels that are spread over fewer than ten atoms.", "run_times": ["r²SCAN and HSE06 on the channel's crystal in our DFT code (8 atoms): 279 s on 16 vCPUs (AMD EPYC).", "melt, quench and vibrations of the glass with PET-MAD, 6 runs (98 atoms): 900 to 1,981 s each on 4 vCPUs (AMD EPYC, Intel Xeon).", "r²SCAN relaxation of the glass in our DFT code, 6 runs (98 atoms): 135 to 507 s each on 16 vCPUs (AMD EPYC, Intel Xeon).", "levels of the glass in our DFT code, once with HSE06 and twice with dielectric-dependent PBE0, 6 runs (98 atoms): 205 to 414 s each on 16 vCPUs (AMD EPYC).", "melt and quench of the insulator on the channel with PET-MAD, 10 runs (233 atoms): 737 to 1,172 s each on 16 vCPUs (AMD EPYC, Intel Xeon).", "r²SCAN relaxation of the stack in our DFT code, 10 runs (233 atoms): 228 to 781 s each on 16 vCPUs (AMD EPYC, Intel Xeon)."]}